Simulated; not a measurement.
{"formula": "Y10Ga3As3", "space_group": "P-62m", "property": "relaxed structure and formation energy", "method": {"name": "r²SCAN", "program": "dft", "known_error": "On alloys and other crystals with few anions or none in our tests, it missed measured formation enthalpies by 0.05 eV per atom and volumes by 1.5% on average. Its competing phases and elements may have used any of our builds. Put on one zero, their energies agreed within 0.13 meV per atom in nine of ten, but about one magnetic run in fifty ended in another state."}, "notes": ["A learned potential took the relaxation's first steps, and DFT finished it. No distortion of lower symmetry was looked for, except any that an order of spins or orbitals brings, so the crystal may be unstable against one.", "The hull is built from a list of measured and predicted phases of these elements, in the same method. Most of those were relaxed by a learned potential and then loosely by DFT, which in a few left the potential's cell as it was.", "In our tests the cohesive energies of 22 transition metals missed by 0.4 eV per atom on average, and a compound carries its elements' errors in proportion.", "The states at the Fermi level are averaged over about 0.1 eV.", "A label such as Y1 counts that element's sites, in the structure's order.", "Our list of phases has no other structure of this formula, so none was compared."], "caution": "Some of these results are doubtful; see the notes after them.", "values": {"formation_energy_eV_per_atom": -0.955, "energy_above_hull_meV_per_atom": 32, "cohesive_energy_eV_per_atom": 4.6, "band_gap_eV": 0.0, "states_at_fermi_level_per_eV_per_atom": 0.4, "unenhanced_sommerfeld_coefficient_mJ_per_K2_per_mol_of_atoms": 0.94, "density_g_per_cm3": 5.45, "volume_Å3_per_atom": 25.19, "magnetic_order": "ferromagnetic", "kind_of_order_is_decided_in_this_method": false, "net_moment_μB_per_formula_unit": 1.3, "dimensions_of_bonding": 3, "is_polar": false, "nearest_neighbours_Å": {"Y–As": 2.91, "Y–Ga": 2.93}, "neighbours": {"Y1": "3 Ga (2 at 2.93 and 1 at 3.09 Å), 2 As at 3.46 Å and 6 Y (2 at 3.55 and 4 at 3.66 Å)", "Y2": "3 As (2 at 2.91 and 1 at 3.11 Å), 2 Ga at 3.47 Å and 6 Y (2 at 3.58 and 4 at 3.66 Å)", "Y3": "3 Ga at 3.06 Å, 3 As at 3.08 Å and 8 Y (1 at 3.19, 1 at 3.25 and 6 at 3.66 Å)", "Ga": "9 Y (7 at 2.93 to 3.09 and 2 at 3.47 Å)", "As": "9 Y at 2.91 to 3.46 Å"}, "lowest_mixture_of_other_formulas": [{"formula": "Y3Ga2", "space_group": "I4/mcm", "share_of_atoms": 0.469, "formation_energy_eV_per_atom": -0.653, "structure_is_from": "the Materials Project"}, {"formula": "YAs", "space_group": "Fm-3m", "share_of_atoms": 0.375, "formation_energy_eV_per_atom": -1.816, "structure_is_from": "the Materials Project"}, {"formula": "Y", "share_of_atoms": 0.156}], "energy_above_that_mixture_meV_per_atom": 32}, "structure": {"cell": {"a": 8.499, "c": 6.442}, "sites": [["Y", "3f", 0.2412, 0, 0], ["Y", "3g", 0.7566, 0, 0.5], ["Y", "4h", "1/3", "2/3", 0.2478], ["Ga", "3f", 0.6046, 0, 0], ["As", "3g", 0.391, 0, 0.5]], "relaxed_in": "r²SCAN", "before_relaxation": {"source": "a guess, made by putting other elements into a known structure and scaling its cell", "space_group": "P-62m", "cell": {"a": 8.498, "c": 6.303}, "sites": [["Y", "3f", 0.2396, 0, 0], ["Y", "3g", 0.7613, 0, 0.5], ["Y", "4h", "1/3", "2/3", 0.2412], ["Ga", "3f", 0.606, 0, 0], ["As", "3g", 0.397, 0, 0.5]]}}, "notes_on_the_results": {"notes": ["Through its 2 As, Y1 shares corners with 16 Y (Y–As–Y 68 to 137°). Through its 3 As, Y2 shares edges with 4 Y, and corners with 16 Y (Y–As–Y 73 to 142°). Through its 3 As, Y3 shares a face with 1 Y, edges with 3 Y, and corners with 15 Y (Y–As–Y 68 to 145°). That count leaves out Ga.", "The formation energy is relative to hcp Y (ferromagnetic in r²SCAN, unlike the real metal; the moments lower that metal by about 40 meV per Y atom), α-Ga and black As (not its usual form).", "The magnetic order is undecided, since the lowest states are too close to rank with confidence. DFT often gives a metal weak moments that the real one lacks, so this one's may not be real."]}, "run_times": {"relaxation_and_ground_state": ["The learned potential PET-MAD, first guess at the structure, which DFT may not use (16 atoms): 14 s on 4 vCPUs (AMD EPYC).", "r²SCAN single point, 4 runs (16 atoms): from 30 s (150 k-points, light settings) to 76 s (36 k-points, spin-polarised) on 4 vCPUs (Intel Xeon), summing to 3.1 min.", "r²SCAN single point, 8 runs (spin-polarised): from 13 s (16 atoms, 150 k-points, light settings) to 2.6 min (32 atoms, 75 k-points, light settings) on 16 vCPUs, summing to 5.6 min.", "r²SCAN relaxation, 2 runs (16 atoms, 150 k-points): 15 s (4 steps) and 39 s (spin-polarised, 6 steps) on 16 vCPUs.", "r²SCAN single point with band energies (16 atoms, 288 k-points, bands at 68 k-points, spin-polarised): 46 s on 16 vCPUs (AMD EPYC).", "Together these used 2.2 vCPU-hours."]}}